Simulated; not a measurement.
{"formula": "CsHgSbCl6", "space_group": "P312", "property": "electric field gradients and quadrupole couplings", "method": {"name": "r²SCAN+rVV10", "program": "dft", "known_error": "These runs use's own PAW data, which differ from the ground state's."}, "notes": ["The gradients are for atoms at rest. Vzz is the tensor's principal value of largest size. A coupling is the size of eQVzz/h, for the isotope's tabulated quadrupole moment Q (Stone, IAEA, INDC(NDS)-0833, 2021).", "Spin–orbit coupling is left out, which can move the gradients at and beside Hg and Sb. In our tests it moved some heavy elements' by next to nothing, and Bi's in Bi₂Se₃ by over half.", "We haven't compared a gradient at Hg with measurement, so the known error doesn't cover it.", "The remaining notes are on the crystal's structure and ground state.", "The gap of a halide in r²SCAN+rVV10 is typically 25 to 35% too narrow, by our tests."], "structure": {"cell": {"a": 6.931, "c": 7.56}, "sites": [["Cs", "1a", 0, 0, 0], ["Hg", "1d", "1/3", "2/3", 0.5], ["Sb", "1f", "2/3", "1/3", 0.5], ["Cl", "6l", 0.3765, 0.0013, 0.2951]], "relaxed_in": "r²SCAN+rVV10", "starting_structure": "a calculated one from the Alexandria database"}, "values": {"sites": {"Cs": {"Vzz_1e21_V_per_m2": -4.14, "asymmetry": 0.0, "isotope": "133Cs", "quadrupole_coupling_size_MHz": 0.344, "highest_NQR_line_MHz": 0.074}, "Hg": {"Vzz_1e21_V_per_m2": 0.161, "asymmetry": 0.0, "Vzz_axis": "along c", "isotope": "201Hg", "quadrupole_coupling_size_MHz": 1.51, "highest_NQR_line_MHz": 0.753}, "Sb": {"Vzz_1e21_V_per_m2": -0.105, "asymmetry": 0.0, "isotope": "121Sb", "quadrupole_coupling_size_MHz": 1.38, "highest_NQR_line_MHz": 0.414}, "Cl": {"Vzz_1e21_V_per_m2": -9.72, "asymmetry": 0.62, "isotope": "35Cl", "quadrupole_coupling_size_MHz": 19.2, "highest_NQR_line_MHz": 10.2}}}, "ground_state": {"method": "r²SCAN+rVV10", "program": "dft", "energy_above_hull_meV_per_atom": 76, "magnetic_order": "none"}, "run_times": {"this_property": ["r²SCAN+rVV10 single point with electric field gradients (9 atoms, 150 k-points): 38 s on 4 vCPUs (Intel Xeon)."]}}